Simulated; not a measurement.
{"formula": "Tl2PbCu(NO2)6", "space_group": "Fmmm", "property": "electronic permittivity and Born charges", "method": {"name": "HSE06 perturbation theory, with the ions held, on the structure from r²SCAN, in its magnetic order", "program": "dft", "known_error": "In our tests of HSE06 on 15 magnetic insulators, beside four in which it gave no value or didn't finish, the electronic permittivity was typically 6% from the measured one, and no crystal's mean error was much over 10%, except in two compounds of Eu, whose values were 20 and 51% too high."}, "notes": ["The indices and the reflectance, at normal incidence, hold well below the gap and above the vibrations, and the polarisability is by Clausius and Mossotti's relation. A single permittivity is a mean over directions, and the single index and the reflectance follow from the mean electronic permittivity. The principal indices are listed lowest first, and the birefringence is their spread.", "Tensors have x along a and y in the plane of a and b, and a Born tensor is that of the atom at its site's listed position, with a row for each direction of the field. An element's sites are numbered in the structure's order.", "The structure's stability wasn't tested in HSE06.", "The values leave out spin–orbit coupling.", "The remaining notes are on the crystal's structure and ground state.", "r²SCAN can choose the wrong magnetic order, or give one to a crystal that really has none."], "caution": "Some of these results are doubtful; see the notes after them.", "values": {"electronic_permittivity": 3.43, "refractive_index": 1.85, "principal_refractive_indices": [1.795, 1.879, 1.881], "birefringence": 0.087, "reflectance_below_the_gap": 0.089, "electronic_polarisability_Å3_per_formula_unit": 32.7, "electronic_permittivity_tensor": [[3.53, 0, 0], [0, 3.54, 0], [0, 0, 3.22]], "born_charges_e": [{"site": "Tl", "mean": 1.77, "tensor": [[1.86, 0, 0], [0, 1.77, 0], [0, 0, 1.68]]}, {"site": "Pb", "mean": 3.22, "tensor": [[3.26, 0, 0], [0, 3.23, 0], [0, 0, 3.17]]}, {"site": "Cu", "mean": 1.85, "tensor": [[1.75, 0, 0], [0, 1.75, 0], [0, 0, 2.04]]}, {"site": "N1", "mean": 1.27, "tensor": [[0.95, 0, 0], [0, 0, 0], [0, 0, 2.87]]}, {"site": "N2", "mean": 1.19, "tensor": [[2.91, 0, 0], [0, 0.96, 0], [0, 0, -0.3]]}, {"site": "N3", "mean": 0.93, "tensor": [[-0.25, 0, 0], [0, 2.96, 0], [0, 0, 0.07]]}, {"site": "O1", "mean": -1.24, "tensor": [[-0.53, 0, 0], [0, -2.1, 0.86], [0, -0.24, -1.1]]}, {"site": "O2", "mean": -1.34, "tensor": [[-1.59, 0, -0.04], [0, -0.46, 0], [0.79, 0, -1.98]]}, {"site": "O3", "mean": -1.26, "tensor": [[-1.87, 0.69, 0], [-0.02, -1.54, 0], [0, 0, -0.39]]}]}, "structure": {"cell": {"a": 10.504, "b": 10.538, "c": 11.065}, "sites": [["Tl", "8f", 0.25, 0.25, 0.25], ["Pb", "4a", 0, 0, 0], ["Cu", "4b", 0, 0, 0.5], ["N", "8g", 0.3063, 0, 0], ["N", "8h", 0, 0.3061, 0], ["N", "8i", 0, 0, 0.2898], ["O", "16m", 0, 0.1009, 0.2302], ["O", "16n", 0.2457, 0, 0.0964], ["O", "16o", 0.1015, 0.2457, 0]], "relaxed_in": "r²SCAN", "starting_structure": "a measured one from the Crystallography Open Database"}, "ground_state": {"method": "r²SCAN", "program": "dft", "energy_above_hull_meV_per_atom": 130, "magnetic_order": "ferromagnetic", "kind_of_order_is_decided_in_this_method": false}, "notes_on_the_results": {"notes": ["Where the gap without exact exchange is narrow or closed, as it is here, HSE06's electronic permittivity can be far off. In our test on PbS, as HSE06 relaxed it, it was 24% too low.", "The remaining notes are on the crystal's structure and ground state.", "The crystal's relaxation began in space group Fm-3 with 22 atoms in the primitive cell, and didn't keep that symmetry.", "The magnetic order is undecided, since the lowest states are too close to rank with confidence. The spins lie 7.4 Å or more apart and hardly couple, so they would be paramagnetic at all but the lowest temperatures.", "Without a U, the gap in r²SCAN of a compound with moments on an open d shell can be several times too narrow."]}, "run_times": {"this_property": ["HSE06 single point (22 atoms, 3×3×3 k-mesh, spin-polarised): 33 s on 16 vCPUs (AMD EPYC).", "HSE06 DFPT permittivity and Born charges with their ground state (22 atoms, 3×3×3 k-mesh, further k-points of its own for the field's response, spin-polarised): 6.7 min on 32 vCPUs (Intel Xeon).", "Together these used 3.7 vCPU-hours."]}}